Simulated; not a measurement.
{"material": "5 layers of BN, stacked as Ab Bc Ab Bc Ca", "series": ["5 layers of BN: the stacking changes"], "method": "Plane-wave PAW DFT in VASP, with static nuclei and a dipole correction, for a free-standing stack. It's relaxed in r²SCAN+rVV10 at 550 eV and 15×15 k-points, and again in each of rev-vdW-DF2, optB86b-vdW and LDA, on that method's own lattice. The lattice is the lone layer's. HSE06-D3(BJ) gives single points on the r²SCAN+rVV10 structures, at 450 eV and 12×12 k-points. Levels are generalised Kohn–Sham ones, on the mesh and the lines of symmetry, or for HSE06 on its mesh and at the main method's edges and valleys. Spin–orbit coupling is left out unless it's named, and starts with spin were tried in r²SCAN+rVV10. Each layer's type of structure is assumed, and it may never have been made in that form. The stacking is chosen, and keeps its threefold symmetry. It needn't be the lowest. The FFT grids are set by hand, so that compared runs share them, and VASP warns wherever one is under its accurate size.", "definitions": "A stacking's letters are its planes' sites from the bottom, with capitals for the anions and a space between layers. Two layers are parallel if the sites run the same way from the first plane of each to its second. The binding energy is against the layers alone on the same lattice, per area of one interface, and a spacing is between the facing planes of atoms. The potential's step is the electrostatic potential in the vacuum above less that below, and so is positive where the dipole points up. An electron's vacuum level is that much higher below than above. The polarisation is the dipole per area, which is ε₀ times the step. The moved electrons are those that cross the middle of a gap as the layers are put together.", "known_errors": ["Against measurements, r²SCAN+rVV10's mean absolute error, as a share of their mean, is 16% for the steps of BN's and four dichalcogenides' parallel stacks of 2 to 6 layers (chiefly Wang et al., arXiv:2108.07659, and Cao et al., arXiv:2407.20303; 14 values, mostly too low; 18% in changes between like cases, with 13 of 16 the right way; mark met); 0.3% for hexagonal layers' lattice constants, against their bulk crystals' (11 values, mostly too high; 2.2% in changes between like cases, with 53 of 53 the right way; mark met); 1.6% for the distances between layers' middles, against their bulk crystals' (13 values, mostly too high; 3.4% in changes between like cases, with 67 of 67 the right way; mark met). The marks are our own, and were set beforehand.", "r²SCAN+rVV10's steps are 10% off measured ones in bilayers and 20% in thicker stacks, for BN and dichalcogenides. It puts MoS₂'s above those of WS₂, MoSe₂ and WSe₂, where the one study of all four puts it lowest.", "The LDA has no long-range dispersion. Its binding energies in an early sample of bilayers differ from r²SCAN+rVV10's by 34% (144 cases, mostly below, and 50% at worst).", "Band edges and gaps weren't checked against measurements. These methods' gaps, HSE06's included, are usually under a free layer's quasiparticle gap."], "layers": [{"layer": "BN", "structure": "a flat honeycomb", "r²SCAN+rVV10": {"own_lattice_constant_A": 2.498, "strain_percent": 0.0, "size_of_its_own_step_V": 0.0}}], "each_layer_against_the_one_below": ["parallel", "parallel", "parallel", "parallel"], "lattice_constant_A": {"r²SCAN+rVV10": 2.498, "rev-vdW-DF2": 2.509, "optB86b-vdW": 2.51, "LDA": 2.489}, "binding_energy_meV_per_A2": {"r²SCAN+rVV10": 21.53, "LDA": 10.29}, "spacings_from_the_bottom_A": {"r²SCAN+rVV10": [3.277, 3.261, 3.262, 3.277], "rev-vdW-DF2": [3.272, 3.258, 3.259, 3.272], "optB86b-vdW": [3.258, 3.247, 3.247, 3.258], "LDA": [3.227, 3.228, 3.229, 3.228]}, "potential's_step_mV": {"r²SCAN+rVV10": 239.7, "rev-vdW-DF2": 275.2, "optB86b-vdW": 285.0, "LDA": 298.8, "HSE06-D3(BJ)": 227.4}, "methods_agree_on_its_sign": "yes", "polarisation_pC_per_m": {"r²SCAN+rVV10": 2.122, "rev-vdW-DF2": 2.437, "optB86b-vdW": 2.523, "LDA": 2.646, "HSE06-D3(BJ)": 2.013}, "rise_of_the_mean_potential_at_the_atoms_from_each_layer_to_the_next_mV": {"r²SCAN+rVV10": [139.0, -114.5, 118.5, 93.9], "rev-vdW-DF2": [157.0, -128.9, 134.9, 108.1], "rev-vdW-DF2 with spin–orbit coupling": [157.0, -128.9, 134.9, 108.1], "optB86b-vdW": [156.8, -133.2, 139.4, 117.8], "LDA": [157.3, -136.8, 142.7, 131.4], "HSE06": [129.6, -110.0, 113.8, 91.6]}, "electrons_moved_up_across_each_gap_1e12_per_cm2": {"r²SCAN+rVV10": [-3.29, 3.26, -3.24, -2.94]}, "gap_eV": {"r²SCAN+rVV10": 4.818, "rev-vdW-DF2": 4.182, "rev-vdW-DF2 with spin–orbit coupling": 4.182, "optB86b-vdW": 4.192, "LDA": 4.056, "HSE06": 5.556}, "valence_and_conduction_edges_against_the_vacuum_above_eV": {"r²SCAN+rVV10": [-5.853, -1.035], "rev-vdW-DF2": [-5.762, -1.58], "rev-vdW-DF2 with spin–orbit coupling": [-5.762, -1.58], "optB86b-vdW": [-5.722, -1.529], "LDA": [-5.837, -1.781], "HSE06": [-6.395, -0.838]}, "their_places": {"r²SCAN+rVV10": ["K, with 98%, 0%, 2%, 0% and 0% on the layers from the bottom", "M, with 0%, 9%, 22%, 37% and 31% on the layers from the bottom"], "rev-vdW-DF2 with spin–orbit coupling": ["K, with 98%, 0%, 2%, 0% and 0% on the layers from the bottom", "M, with 0%, 7%, 20%, 37% and 36% on the layers from the bottom"], "HSE06": ["K, with 97%, 0%, 3%, 0% and 0% on the layers from the bottom", "M, with 0%, 9%, 22%, 37% and 31% on the layers from the bottom"]}, "r²SCAN+rVV10_structure": {"cell_A": [[2.1632, -1.2489, 0.0], [2.1632, 1.2489, 0.0], [0.0, 0.0, 27.0]], "fractional_positions": {"N": "0.0000 0.0000 0.2578; 0.3333 0.3333 0.3792; 0.0000 0.0000 0.5000; 0.3333 0.3333 0.6208; 0.6667 0.6667 0.7422", "B": "0.3333 0.3333 0.2579; 0.6667 0.6667 0.3792; 0.3333 0.3333 0.5000; 0.6667 0.6667 0.6208; 0.0000 0.0000 0.7421"}}, "run_times": ["r²SCAN+rVV10 relaxation in VASP, 3 runs (2 atoms): 38 to 86 s each on 8 vCPUs (AMD EPYC).", "r²SCAN+rVV10 relaxation in VASP (10 atoms): 396 s on 16 vCPUs (AMD EPYC).", "r²SCAN+rVV10 single point and bands in VASP (10 atoms): 223 s on 32 vCPUs (AMD EPYC).", "rev-vdW-DF2 relaxation in VASP, 3 runs (2 to 10 atoms): 40 to 567 s each on 8 vCPUs (AMD EPYC).", "rev-vdW-DF2 single point and bands in VASP (10 atoms): 160 s on 16 vCPUs (AMD EPYC).", "rev-vdW-DF2 single point and bands with spin–orbit coupling in VASP (10 atoms): 490 s on 32 vCPUs (AMD EPYC).", "optB86b-vdW relaxation in VASP, 3 runs (2 to 10 atoms): 53 to 650 s each on 8 vCPUs (AMD EPYC).", "optB86b-vdW single point and bands in VASP (10 atoms): 93 s on 16 vCPUs (AMD EPYC).", "LDA relaxation in VASP, 3 runs (2 to 10 atoms): 17 to 458 s each on 8 vCPUs (AMD EPYC).", "LDA single point and bands in VASP (10 atoms): 70 s on 16 vCPUs (AMD EPYC).", "r²SCAN+rVV10 single points with spin in VASP (10 atoms): 976 s on 16 vCPUs (AMD EPYC).", "r²SCAN+rVV10 single points of the layers, together and alone, in VASP (10 atoms): 410 s on 16 vCPUs (Intel Xeon).", "HSE06-D3(BJ) single point in VASP (10 atoms): 961 s on 32 vCPUs (AMD EPYC)."]}